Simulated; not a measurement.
{"formula": "La4Ga2P", "space_group": "C2/m", "property": "orbital make-up of the electronic states", "method": {"name": "r²SCAN, with Löwdin's projections of the states", "program": "our DFT code", "known_error": "In our tests on 61 crystals, our DFT code and VASP agreed within 0.05 eV on a centre and 1 point on a share nine times in ten, but another choice of orbitals often changes a share by 10 to 60% of itself, and typically moves a centre by 0.1 eV, or by 0.3 for an early metal's d and 0.7 for a metal's p."}, "notes": ["Our DFT code projects the states on free atoms' orbitals, made orthogonal by Löwdin's method, and our own script averages over energy, so counts and shares are approximate.", "A shell's centre is the mean energy of the middle 80% of its filled states, over all its element's atoms, and its marks are the means around their 10% and 90% points. Its count includes its share of the bonds, so a formally empty shell has one too.", "Energies are from the Fermi level, and states are counted down to −12 eV, or −17 for La 5d, Ga 4s, Ga 4p and P 3p. A shell may have gaps between its marks, so its centre is a mean and needn't be a level. Weight in a distant band can pull a mark far out, and the centre too.", "Densities of states are of both spins, and are converged to about 5%, except beside narrow peaks and in dips. Those at the Fermi level are averaged over about 0.1 eV, so beside a steep edge they take in its tail.", "The rest of the states lies in shells that aren't named, such as most elements' outer s, or in no orbital, as between the atoms. Most metals' empty p shells aren't projected on, so their neighbours' counts and shares take in part of that weight.", "The d shell of La is wide enough to take in part of the neighbours' states, so its weight in the filled states and at the Fermi level can be too high.", "The f shell of La is empty in the free atom, so its count is mixed in from other states, and its weight in the filled states and at the Fermi level depends much on the projection.", "The remaining notes are on the crystal's structure and ground state.", "r²SCAN can give a metal moments that are too large, or that the real one lacks, and can choose the wrong order."], "caution": "The crystal's structure or ground state is in some doubt; see the notes after the results.", "structure": {"cell": {"a": 12.905, "b": 4.417, "c": 9.049, "beta": 124.99}, "sites": [["La", "4i", 0.0888, 0, 0.3784], ["La", "4i", 0.3232, 0, 0.9146], ["Ga", "4i", 0.389, 0, 0.3418], ["P", "2a", 0, 0, 0]], "relaxed_in": "r²SCAN", "starting_structure": "a calculated one from the Alexandria database"}, "values": {"filled_shells": {"La 5d": {"electrons_per_atom": 2.0, "centre_eV": -1.57, "lower_mark_eV": null, "upper_mark_eV": -0.3}, "La 4f": {"electrons_per_atom": 0.1, "centre_eV": -1.26, "lower_mark_eV": -3.9, "upper_mark_eV": -0.2}, "Ga 4s": {"electrons_per_atom": 1.2, "centre_eV": -5.7, "lower_mark_eV": -6.8, "upper_mark_eV": -3.9}, "Ga 4p": {"electrons_per_atom": 2.2, "centre_eV": -1.13, "lower_mark_eV": -3.7, "upper_mark_eV": -0.3}, "P 3p": {"electrons_per_atom": 3.7, "centre_eV": -2.65, "lower_mark_eV": -3.1, "upper_mark_eV": -1.5}}, "states_at_the_fermi_level_per_eV_per_atom": 0.78, "mean_states_per_eV_per_atom_in_ranges_from_the_fermi_level": {"−1.5 to 0 eV": 0.94, "−0.3 to 0 eV": 0.83, "0 to 0.3 eV": 0.83, "0 to 1.5 eV": 0.89}, "shares_at_the_fermi_level_percent": {"La 5d": 62, "Ga 4p": 22, "La 4f": 6, "P 3p": 2, "the rest": 7}, "states_at_the_fermi_level_per_eV_per_atom_of_its_element": {"La 5d": 0.85, "La 4f": 0.083, "Ga 4s": 0.013, "Ga 4p": 0.6, "P 3p": 0.085}}, "ground_state": {"method": "r²SCAN", "program": "our DFT code", "energy_above_hull_meV_per_atom": 71, "magnetic_order": "ferromagnetic", "kind_of_order_is_decided_in_this_method": false}, "notes_on_the_results": {"notes": ["Part of La 5d lies far down, among the s bands, which pull its lower mark down to −5.4 eV, so that isn't given as a value.", "Within 1.5 eV of the Fermi level the density of states, per eV and atom and averaged over about 0.1 eV, is highest (1.33) at −1.05 eV. Within 1.5 eV of the Fermi level it is lowest (0.51) at the lower end of that range.", "The remaining notes are on the crystal's structure and ground state.", "The magnetic order is undecided, since a rougher run with opposed spins, which are slight within the atomic spheres, ended near or below parallel spins and wasn't followed up."]}, "run_times": {"this_property": ["Our DFT code, r²SCAN single point with density of states (7 atoms, 9×9×9 k-mesh, 17×17×17 k-mesh for the density of states, spin-polarised): 5.6 min on 16 vCPUs (AMD EPYC)."]}}